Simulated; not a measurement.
{"formula": "Pd13B2", "space_group": "P-1", "property": "electric field gradients and quadrupole couplings", "method": {"name": "r²SCAN", "program": "our DFT code", "known_error": "In our tests on 74 crystals, 83 quadrupole couplings of various elements lay typically 10% from the measured ones, and within 25% four times in five, though small ones can be far off."}, "notes": ["The gradients are for atoms at rest. Vzz is the tensor's principal value of largest size. A coupling is the size of eQVzz/h, for the isotope's tabulated quadrupole moment Q (Stone, IAEA, INDC(NDS)-0833, 2021). A site's number counts its element's sites in the structure's order."], "caution": "Some of these results are doubtful; see the notes after them.", "structure": {"cell": {"a": 4.899, "b": 6.305, "c": 7.59, "alpha": 65.55, "beta": 88.75, "gamma": 82.6}, "sites": [["Pd", "1a", 0, 0, 0], ["Pd", "2i", 0.0696, 0.5317, 0.3069], ["Pd", "2i", 0.1643, 0.0718, 0.6142], ["Pd", "2i", 0.2317, 0.6108, 0.9256], ["Pd", "2i", 0.3087, 0.1641, 0.2257], ["Pd", "2i", 0.3927, 0.6852, 0.5504], ["Pd", "2i", 0.4582, 0.2343, 0.8492], ["B", "2i", 0.2005, 0.8368, 0.286]], "relaxed_in": "r²SCAN", "starting_structure": "a calculated one from the Alexandria database"}, "values": {"sites": {"Pd1": {"Vzz_1e21_V_per_m2": 1.21, "asymmetry": 0.89, "isotope": "105Pd", "quadrupole_coupling_size_MHz": 19.3, "highest_NQR_line_MHz": 5.2}, "Pd2": {"Vzz_1e21_V_per_m2": 4.71, "asymmetry": 0.08, "isotope": "105Pd", "quadrupole_coupling_size_MHz": 75.1, "highest_NQR_line_MHz": 22.5}, "Pd3": {"Vzz_1e21_V_per_m2": 5.26, "asymmetry": 0.08, "isotope": "105Pd", "quadrupole_coupling_size_MHz": 83.9, "highest_NQR_line_MHz": 25.1}, "Pd4": {"Vzz_1e21_V_per_m2": 1.03, "asymmetry": 0.93, "isotope": "105Pd", "quadrupole_coupling_size_MHz": 16.4, "highest_NQR_line_MHz": 4.38}, "Pd5": {"Vzz_1e21_V_per_m2": 4.37, "asymmetry": 0.09, "isotope": "105Pd", "quadrupole_coupling_size_MHz": 69.8, "highest_NQR_line_MHz": 20.9}, "Pd6": {"Vzz_1e21_V_per_m2": 4.7, "asymmetry": 0.05, "isotope": "105Pd", "quadrupole_coupling_size_MHz": 75.0, "highest_NQR_line_MHz": 22.5}, "Pd7": {"Vzz_1e21_V_per_m2": 5.32, "asymmetry": 0.23, "isotope": "105Pd", "quadrupole_coupling_size_MHz": 84.9, "highest_NQR_line_MHz": 25.2}, "B": {"Vzz_1e21_V_per_m2": 0.21, "asymmetry": 0.58, "Vzz_axis": "towards a neighbouring Pd", "isotope": "11B", "quadrupole_coupling_size_MHz": 0.208, "highest_NQR_line_MHz": 0.11}}}, "ground_state": {"method": "r²SCAN", "program": "our DFT code", "energy_above_hull_meV_per_atom": 18, "magnetic_order": "none"}, "notes_on_the_results": {"notes": ["By Löwdin's projections, B's p orbital along the axis of Vzz holds 0.78 electrons, and the two across it 0.79 each on average. These counts move charge from anions to cations, so they compare only between sites with like neighbours, and to about 0.03 electron. In our tests an imbalance of under 0.2 electron followed the gradient poorly.", "The gradient at Pd1, Pd2, Pd3, Pd4, Pd5, Pd6 and Pd7 is what is left of large parts that cancel. In our repeats of gradients over 0.3 × 10²¹ V/m² that passed our other checks, our DFT code's and VASP's sizes differed by over a quarter at 3 of 36 sites of Pd and 12 of 55 of Pt.", "At Pd1, Pd2, Pd3, Pd4, Pd5, Pd6 and Pd7, a coarser mesh of k-points may change the gradient by up to a quarter, or by 0.04 × 10²¹ V/m² where it is small.", "Where the asymmetry is near 1, Vzz's sign and axis say little."]}, "run_times": {"this_property": ["Our DFT code, r²SCAN single point with electric field gradients, 2 runs (15 atoms): 26 s (420 k-points) and 76 s (980 k-points) on 16 vCPUs (AMD EPYC).", "Our DFT code, r²SCAN single point (15 atoms, 420 k-points): 30 s on 16 vCPUs (AMD EPYC).", "Together these used 35 vCPU-minutes."]}}